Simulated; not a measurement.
{"formula": "YF3", "space_group": "P6_3/m", "property": "refractive index and optical absorption", "method": {"name": "r²SCAN by independent particles, moved to HSE06's gap, without excitons, local fields, phonons or spin–orbit coupling", "program": "dft", "known_error": "In our tests on 54 crystals with direct gaps over 1.2 eV, it missed the refractive index measured below the gap by 3% on average, while Abbe numbers were about a quarter too high, and absorption near the edge was often only half the measured."}, "notes": ["The onsets rest on HSE06's gap, which is too narrow in such halides, and leave out excitons, which lower a real edge and so take back part of that error. In our tests on five, that gap lay from 1.5 eV under the measured edge of absorption to 0.3 above it.", "The remaining notes are on the crystal's structure and ground state.", "The gap of a halide in r²SCAN is typically 25 to 35% too narrow, by our tests."], "structure": {"cell": {"a": 5.872, "c": 3.576}, "sites": [["Y", "2c", "1/3", "2/3", 0.25], ["F", "6h", 0.4053, 0.0855, 0.25]], "relaxed_in": "r²SCAN", "starting_structure": "a calculated one from the Open Quantum Materials Database"}, "values": {"refractive_index_at_long_wavelengths": 1.52, "electronic_permittivity": 2.31, "refractive_index_at_589_nm": 1.53, "refractive_index_at_589_nm_by_polarisation": {"across c": 1.52, "along c": 1.54}, "birefringence_at_long_wavelengths": 0.025, "birefringence_at_589_nm": 0.026, "abbe_number": 100, "onset_of_direct_absorption_at_1_per_μm_eV": 10.77, "onset_above_band_gap_eV": 0.34, "onset_of_direct_absorption_at_10_per_μm_eV": 10.92, "direct_absorption_at_589_nm_per_μm": 0, "efficiency_of_an_ideal_solar_cell_0.5_μm_thick_by_direct_absorption_percent": 0.0}, "measured": ["Measured on YF3 (Pnma): electronic permittivity 2.289 (along a, 295 K, polarized infrared reflectance).", "Measured on YF3 (Pnma): electronic permittivity 2.453 (along c, 295 K, polarized infrared reflectance).", "Measured on YF3 (Pnma): refractive index 1.46 (at 2500 nm)."], "ground_state": {"method": "r²SCAN", "program": "dft", "energy_above_hull_meV_per_atom": 18, "magnetic_order": "none"}, "notes_on_the_results": {"notes": ["Every transition is moved up by 1.51 eV, which makes the least direct gap 10.62 eV, as in HSE06. The band gap in HSE06 is 10.43 eV, and without phonons nothing is absorbed between the two.", "The transition across r²SCAN's least direct gap, at Γ, is forbidden or nearly so: its Kane energy 2|p|²/m is under 0.01 eV. The first transition at that point whose mean Kane energy is 1 eV or more lies 0.39 eV higher.", "Some polarisation reaches 1 per μm at 10.73 eV, and at 10.86 eV all of them do, a spread of 0.13 eV. By axis, it is first reached at 10.73 eV across c and 10.86 eV along c.", "Up to 18 eV, the mean ε₂, smoothed, has a peak of 5.8 at 12.9 eV.", "The remaining notes are on the crystal's structure and ground state.", "The crystal lies 18 meV per atom above another structure of this formula, a measured one (COD 4124705) in space group Pnma."]}, "run_times": {"this_property": ["HSE06 single point with band energies (8 atoms, 96 k-points, bands at 3 k-points): 10 s on 16 vCPUs (AMD EPYC).", "r²SCAN single point with independent-particle optics, 2 runs (8 atoms, 200 k-points): 5 s (1 k-point for the optics, 31 empty bands) and 3.7 min (41 empty bands) on 4 vCPUs (AMD EPYC).", "Together these used 18 vCPU-minutes."]}}